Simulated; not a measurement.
{"formula": "Sr2Y4Cu2Fe2O13", "space_group": "C2/c", "property": "orbital make-up of the electronic states", "method": {"name": "r²SCAN+U (U = 3 eV on Cu and 2.5 eV on Fe), with Löwdin's projections of the states", "program": "our DFT code", "known_error": "In our tests on eleven compounds of Cr to Ni, VASP's U, which acts on other orbitals than our DFT code's, gave the d states 1 to 9 points more of the valence edge, in one made the lowest empty state another band's, and moved the d states' centre up by up to 0.4 eV and the anion's p down by up to 0.6 in the five where those were compared, while another choice of orbitals often changes a share by 10 to 60% of itself."}, "notes": ["Our DFT code projects the states on free atoms' orbitals, made orthogonal by Löwdin's method, and our own script averages over energy, so counts and shares are approximate.", "A shell's centre is the mean energy of the middle 80% of its filled states, over all its element's atoms, and its marks are the means around their 10% and 90% points. Its count includes its share of the bonds, so a formally empty shell has one too.", "What a shell has below the lowest energy that is counted, as in the 2s bands of N, O and F, is left out, so its count can be short.", "Energies are from the valence-band top, and states are counted down to −12 eV. A shell may have gaps between its marks, so its centre is a mean and needn't be a level. Weight in a distant band can pull a mark far out, and the centre too.", "The U lowers the filled states of the shell that it acts on and raises the empty ones, so these figures depend on its size.", "The shares of the highest filled and the lowest empty state are means over any states that are degenerate with them. Those within 0.3 eV can differ, since a flatter band nearby can outweigh that state.", "The rest of the states lies in shells that aren't named, such as most elements' outer s, or in no orbital, as between the atoms. Most metals' empty p shells aren't projected on, so their neighbours' counts and shares take in part of that weight.", "The empty d shell of Sr is projected on for the shares, and not for the counts.", "The d shells of Sr and Y are wide enough to take in part of the neighbours' states, so their weight in the filled states can be too high.", "The remaining notes are on the crystal's structure and ground state.", "In our tests on ten oxides and oxychlorides of divalent Cu, the gap in r²SCAN with a U missed measured ones by 0.4 eV on average, and was from 1.0 too narrow to 0.4 too wide.", "r²SCAN+U can choose the wrong magnetic order, or give one to a crystal that really has none.", "Where Cu is beyond divalent, the gap and the moments can be false: r²SCAN with a U gave both to LaCuO₃, whose films are paramagnetic metals (Wang et al., arXiv:2504.07369, 2025)."], "caution": "The crystal's structure or ground state is in some doubt; see the notes after the results.", "values": {"filled_shells": {"Y 4d": {"electrons_per_atom": 1.2, "centre_eV": -3.08, "lower_mark_eV": -4.9, "upper_mark_eV": -1.6}, "Cu 3d": {"electrons_per_atom": 9.2, "centre_eV": -3.53, "lower_mark_eV": -5.4, "upper_mark_eV": -1.3}, "Fe 3d": {"electrons_per_atom": 5.7, "centre_eV": -5.45, "lower_mark_eV": -6.7, "upper_mark_eV": -1.6}, "O 2p": {"electrons_per_atom": 5.1, "centre_eV": -2.6, "lower_mark_eV": -5.0, "upper_mark_eV": -1.0}}, "shares_within_0.3_eV_of_the_valence_band_top_percent": {"O 2p": 66, "Fe 3d": 16, "Cu 3d": 13, "Y 4d": 1, "the rest": 4}, "shares_within_0.3_eV_of_the_conduction_band_bottom_percent": {"Cu 3d": 64, "O 2p": 26, "Fe 3d": 1, "Y 4d": 1, "the rest": 8}, "shares_of_the_highest_filled_state_percent": {"O 2p": 69, "Fe 3d": 17, "Cu 3d": 9, "Y 4d": 1, "the rest": 4}, "shares_of_the_lowest_empty_state_percent": {"Cu 3d": 64, "O 2p": 24, "Fe 3d": 2, "Y 4d": 1, "the rest": 10}}, "structure": {"cell": {"a": 22.833, "b": 5.415, "c": 10.721, "beta": 117.48}, "sites": [["Sr", "8f", 0.2497, 0.0433, 0.3659], ["Y", "8f", 0.0659, 0.039, 0.1766], ["Y", "8f", 0.0659, 0.4553, 0.4537], ["Cu", "8f", 0.147, 0.0344, 0.0133], ["Fe", "8f", 0.1556, 0.4673, 0.7888], ["O", "4e", 0, 0.2476, 0.25], ["O", "8f", 0.0001, 0.2503, 0.5275], ["O", "8f", 0.1048, 0.2589, 0.8509], ["O", "8f", 0.1406, 0.2959, 0.1383], ["O", "8f", 0.1432, 0.2085, 0.646], ["O", "8f", 0.1442, 0.2471, 0.3926], ["O", "8f", 0.2465, 0.4447, 0.8877]], "relaxed_in": "r²SCAN+U (U = 3 eV on Cu and 2.5 eV on Fe)", "starting_structure": "a calculated one from the Materials Project"}, "ground_state": {"method": "r²SCAN+U", "program": "our DFT code", "energy_above_hull_meV_per_atom": 3, "magnetic_order": "antiferromagnetic"}, "notes_on_the_results": {"notes": ["The remaining notes are on the crystal's structure and ground state.", "The electrons with a U may settle in several states, and this is the lowest that a search found in this cell."]}, "run_times": {"this_property": ["Our DFT code, r²SCAN+U single point with density of states, 2 runs (46 atoms, 75 k-points, 726-point k-mesh for the density of states, spin-polarised): 36 to 38 min each on 16 vCPUs (Intel Xeon).", "Of these, the runs added for the analysis of the shells (methods run: r²SCAN+U) used 9.7 vCPU-hours.", "Of these, the runs added for the analysis of the band edges (methods run: r²SCAN+U) used 10 vCPU-hours.", "A calculation may also rest on runs that weren't added for it."]}}